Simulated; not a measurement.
{"material": "amorphous Nb₀.₈Sr₀.₂O₁.₆N₀.₄ on GaN", "family": "amorphous insulators on GaN and silicon carbide", "design": {"channel": "GaN", "host": "Nb", "guest": "Sr", "share": 0.2, "nitrogen": 0.2}, "what": "one periodic stack of amorphous Nb₀.₈Sr₀.₂O₁.₆N₀.₄ and GaN(0001), with two interfaces", "formula": "Ga120Nb28Sr7H18N136O62", "method": "Quenched from the melt with the learned potential PET-MAD, and partly relaxed in r²SCAN with the channel's inner planes held. The barriers use this stack's line-up, HSE06 edges for the channel, and dielectric-dependent PBE0 edges for the vibrating glass. The channel is two mirrored halves, whose backs are capped with hydrogen and face each other across a gap.", "check_against_measurements": {"summary": "Barriers for holes were compared with 18 photoemission values from three groups, mostly of simple oxides on GaN. A change of insulator within one group's values was 0.63 eV off, against 1.03 eV for predicting no change, but among the metal oxides alone it was hardly better than predicting no change. Barriers for electrons failed the same check (1.6 eV off, no better than no change), and oxynitrides, the interface's own dipole and the other properties are unchecked.", "properties": {"barrier for holes": {"bar": "missed, with an error in a change of 0.63 eV, where 0.5 was allowed and predicting no change gives 1.03", "least_change_taken_as_resolved": "0.65 eV"}}, "failed": {"barrier for electrons": "an error in a change of 1.63 eV, against a bar of 0.50 and 1.60 for predicting no change"}}, "known_limit": "Against 12 measured cases on GaN and SiC, ten of this method's conduction edges were within about 0.8 eV, as often high as low. MgO's was about 3 eV too low, and that of an oxide of Al and Ti 1.5 eV too high. So a change in the barrier for electrons between insulators was no better than predicting none.", "caveats": ["By our own rule, a cell is partly crystallised if its cations' strongest Bragg peak is over half a perfect crystal's. Glassy ones have 0.15 to 0.4 of it, and some lie between.", "The hybrid's gaps of these glasses can miss those of real films by about 2 eV either way. Silica's is 9.9 eV against a measured 8.9 (Afanas'ev and Stesmans, 2000), and MgO's barriers on GaN are 2.3 eV for holes and 0.1 for electrons, against a measured 1.2 and 2.8 (Supardan and colleagues, 2019)."], "quench_ps": 13.8, "partly_crystallised": false, "strongest_bragg_peak_of_the_cations": 0.239, "barriers_ev": {"electrons": 1.568, "holes": -0.645}, "r2scan_gap_at_one_k_point_ev": 1.094, "largest_force_left_ev_angstrom": 0.106, "structure_from_learned_potential": {"lattice_angstrom": [[9.567, 5.524, 0.0], [-9.567, 5.524, 0.0], [0.0, 0.0, 49.292]], "sites_fractional": [["Ga", 0.0009, 0.5006, 0.5628], ["Ga", 0.1693, 0.8408, 0.5702], ["Ga", 0.0035, 0.0033, 0.5662], ["Ga", 0.1695, 0.3367, 0.5695], ["Ga", 0.3369, 0.6662, 0.5699], ["Ga", 0.3313, 0.1706, 0.5671], ["Ga", 0.4979, 0.4999, 0.5702], ["Ga", 0.6709, 0.8381, 0.57], ["Ga", 0.5019, 0.0003, 0.569], ["Ga", 0.6604, 0.3315, 0.5689], ["Ga", 0.835, 0.6703, 0.5682], ["Ga", 0.8358, 0.1717, 0.5706], ["N", 0.1689, 0.6714, 0.5579], ["N", 0.3361, 0.0028, 0.5563], ["N", 0.1657, 0.1717, 0.5546], ["N", 0.3346, 0.5019, 0.5557], ["N", 0.5024, 0.8337, 0.5569], ["N", 0.4996, 0.3365, 0.5555], ["N", 0.6659, 0.6678, 0.557], ["N", 0.8348, 0.0052, 0.5563], ["N", 0.6671, 0.1686, 0.556], ["N", 0.8315, 0.4996, 0.5572], ["N", 0.0029, 0.833, 0.5551], ["N", 0.0019, 0.3351, 0.5557], ["Ga", 0.1691, 0.6693, 0.5163], ["Ga", 0.3342, 0.0005, 0.5165], ["Ga", 0.1667, 0.1679, 0.5157], ["Ga", 0.3337, 0.4999, 0.5166], ["Ga", 0.5009, 0.8335, 0.5168], ["Ga", 0.4998, 0.3342, 0.5162], ["Ga", 0.6655, 0.6667, 0.5169], ["Ga", 0.8329, 0.0006, 0.5166], ["Ga", 0.6668, 0.1666, 0.5166], ["Ga", 0.8314, 0.4996, 0.5159], ["Ga", 0.0009, 0.8332, 0.5159], ["Ga", 0.0002, 0.3313, 0.5159], ["N", 0.0, 0.5, 0.5035], ["N", 0.1667, 0.8333, 0.5035], ["N", 0.0, 0.0, 0.5035], ["N", 0.1667, 0.3333, 0.5035], ["N", 0.3333, 0.6667, 0.5035], ["N", 0.3333, 0.1667, 0.5035], ["N", 0.5, 0.5, 0.5035], ["N", 0.6667, 0.8333, 0.5035], ["N", 0.5, 0.0, 0.5035], ["N", 0.6667, 0.3333, 0.5035], ["N", 0.8333, 0.6667, 0.5035], ["N", 0.8333, 0.1667, 0.5035], ["Ga", 0.0, 0.5, 0.4638], ["Ga", 0.1667, 0.8333, 0.4638], ["Ga", 0.0, 0.0, 0.4638], ["Ga", 0.1667, 0.3333, 0.4638], ["Ga", 0.3333, 0.6667, 0.4638], ["Ga", 0.3333, 0.1667, 0.4638], ["Ga", 0.5, 0.5, 0.4638], ["Ga", 0.6667, 0.8333, 0.4638], ["Ga", 0.5, 0.0, 0.4638], ["Ga", 0.6667, 0.3333, 0.4638], ["Ga", 0.8333, 0.6667, 0.4638], ["Ga", 0.8333, 0.1667, 0.4638], ["N", 0.1667, 0.6667, 0.4508], ["N", 0.3333, 1.0, 0.4508], ["N", 0.1667, 0.1667, 0.4508], ["N", 0.3333, 0.5, 0.4508], ["N", 0.5, 0.8333, 0.4508], ["N", 0.5, 0.3333, 0.4508], ["N", 0.6667, 0.6667, 0.4508], ["N", 0.8333, 1.0, 0.4508], ["N", 0.6667, 0.1667, 0.4508], ["N", 0.8333, 0.5, 0.4508], ["N", 0.0, 0.8333, 0.4508], ["N", 1.0, 0.3333, 0.4508], ["Ga", 0.1667, 0.6667, 0.4111], ["Ga", 0.3333, 1.0, 0.4111], ["Ga", 0.1667, 0.1667, 0.4111], ["Ga", 0.3333, 0.5, 0.4111], ["Ga", 0.5, 0.8333, 0.4111], ["Ga", 0.5, 0.3333, 0.4111], ["Ga", 0.6667, 0.6667, 0.4111], ["Ga", 0.8333, 1.0, 0.4111], ["Ga", 0.6667, 0.1667, 0.4111], ["Ga", 0.8333, 0.5, 0.4111], ["Ga", 0.0, 0.8333, 0.4111], ["Ga", 1.0, 0.3333, 0.4111], ["N", 0.0, 0.5, 0.3982], ["N", 0.1667, 0.8333, 0.3982], ["N", 0.0, 0.0, 0.3982], ["N", 0.1667, 0.3333, 0.3982], ["N", 0.3333, 0.6667, 0.3982], ["N", 0.3333, 0.1667, 0.3982], ["N", 0.5, 0.5, 0.3982], ["N", 0.6667, 0.8333, 0.3982], ["N", 0.5, 0.0, 0.3982], ["N", 0.6667, 0.3333, 0.3982], ["N", 0.8333, 0.6667, 0.3982], ["N", 0.8333, 0.1667, 0.3982], ["Ga", 0.0, 0.5, 0.3585], ["Ga", 0.1667, 0.8333, 0.3585], ["Ga", 0.0, 0.0, 0.3585], ["Ga", 0.1667, 0.3333, 0.3585], ["Ga", 0.3333, 0.6667, 0.3585], ["Ga", 0.3333, 0.1667, 0.3585], ["Ga", 0.5, 0.5, 0.3585], ["Ga", 0.6667, 0.8333, 0.3585], ["Ga", 0.5, 0.0, 0.3585], ["Ga", 0.6667, 0.3333, 0.3585], ["Ga", 0.8333, 0.6667, 0.3585], ["Ga", 0.8333, 0.1667, 0.3585], ["N", 0.1667, 0.6667, 0.3455], ["N", 0.3333, 1.0, 0.3455], ["N", 0.1667, 0.1667, 0.3455], ["N", 0.3333, 0.5, 0.3455], ["N", 0.5, 0.8333, 0.3455], ["N", 0.5, 0.3333, 0.3455], ["N", 0.6667, 0.6667, 0.3455], ["N", 0.8333, 1.0, 0.3455], ["N", 0.6667, 0.1667, 0.3455], ["N", 0.8333, 0.5, 0.3455], ["N", 0.0, 0.8333, 0.3455], ["N", 1.0, 0.3333, 0.3455], ["H", 0.3333, 1.0, 0.3248], ["H", 0.1667, 0.1667, 0.3248], ["H", 0.3333, 0.5, 0.3248], ["H", 0.5, 0.8333, 0.3248], ["H", 0.6667, 0.6667, 0.3248], ["H", 0.6667, 0.1667, 0.3248], ["H", 0.8333, 0.5, 0.3248], ["H", 0.0, 0.8333, 0.3248], ["H", 1.0, 0.3333, 0.3248], ["Ga", 0.0042, 0.5074, 0.9993], ["Ga", 0.1694, 0.8384, 0.0023], ["Ga", 0.0009, 0.001, 0.0013], ["Ga", 0.1674, 0.3356, 0.0067], ["Ga", 0.3323, 0.6702, 0.9997], ["Ga", 0.3398, 0.1686, 0.9995], ["Ga", 0.5022, 0.5007, 0.9986], ["Ga", 0.6626, 0.834, 0.0013], ["Ga", 0.5029, 0.0042, 0.998], ["Ga", 0.6662, 0.3347, 0.999], ["Ga", 0.8341, 0.6657, 0.0003], ["Ga", 0.8315, 0.1678, 0.9993], ["N", 0.1676, 0.6694, 0.0137], ["N", 0.3374, 0.004, 0.0132], ["N", 0.1698, 0.168, 0.0122], ["N", 0.336, 0.503, 0.0121], ["N", 0.4988, 0.8346, 0.0132], ["N", 0.5012, 0.3362, 0.013], ["N", 0.6659, 0.6672, 0.0124], ["N", 0.833, 0.0022, 0.0125], ["N", 0.6679, 0.1694, 0.013], ["N", 0.8345, 0.5011, 0.0129], ["N", 0.9994, 0.8345, 0.0137], ["N", 0.0003, 0.3362, 0.0129], ["Ga", 0.1667, 0.6665, 0.053], ["Ga", 0.3351, 0.0008, 0.0527], ["Ga", 0.1677, 0.1653, 0.0534], ["Ga", 0.3361, 0.5027, 0.0531], ["Ga", 0.4998, 0.8342, 0.0526], ["Ga", 0.5009, 0.3339, 0.0525], ["Ga", 0.6667, 0.6665, 0.0525], ["Ga", 0.8328, 0.0006, 0.0527], ["Ga", 0.6662, 0.1668, 0.0523], ["Ga", 0.8331, 0.4997, 0.0525], ["Ga", 0.9995, 0.8326, 0.0532], ["Ga", 0.9979, 0.3337, 0.0533], ["N", 0.0, 0.5, 0.0657], ["N", 0.1667, 0.8333, 0.0657], ["N", 0.0, 0.0, 0.0657], ["N", 0.1667, 0.3333, 0.0657], ["N", 0.3333, 0.6667, 0.0657], ["N", 0.3333, 0.1667, 0.0657], ["N", 0.5, 0.5, 0.0657], ["N", 0.6667, 0.8333, 0.0657], ["N", 0.5, 0.0, 0.0657], ["N", 0.6667, 0.3333, 0.0657], ["N", 0.8333, 0.6667, 0.0657], ["N", 0.8333, 0.1667, 0.0657], ["Ga", 0.0, 0.5, 0.1054], ["Ga", 0.1667, 0.8333, 0.1054], ["Ga", 0.0, 0.0, 0.1054], ["Ga", 0.1667, 0.3333, 0.1054], ["Ga", 0.3333, 0.6667, 0.1054], ["Ga", 0.3333, 0.1667, 0.1054], ["Ga", 0.5, 0.5, 0.1054], ["Ga", 0.6667, 0.8333, 0.1054], ["Ga", 0.5, 0.0, 0.1054], ["Ga", 0.6667, 0.3333, 0.1054], ["Ga", 0.8333, 0.6667, 0.1054], ["Ga", 0.8333, 0.1667, 0.1054], ["N", 0.1667, 0.6667, 0.1184], ["N", 0.3333, 1.0, 0.1184], ["N", 0.1667, 0.1667, 0.1184], ["N", 0.3333, 0.5, 0.1184], ["N", 0.5, 0.8333, 0.1184], ["N", 0.5, 0.3333, 0.1184], ["N", 0.6667, 0.6667, 0.1184], ["N", 0.8333, 1.0, 0.1184], ["N", 0.6667, 0.1667, 0.1184], ["N", 0.8333, 0.5, 0.1184], ["N", 0.0, 0.8333, 0.1184], ["N", 1.0, 0.3333, 0.1184], ["Ga", 0.1667, 0.6667, 0.1581], ["Ga", 0.3333, 1.0, 0.1581], ["Ga", 0.1667, 0.1667, 0.1581], ["Ga", 0.3333, 0.5, 0.1581], ["Ga", 0.5, 0.8333, 0.1581], ["Ga", 0.5, 0.3333, 0.1581], ["Ga", 0.6667, 0.6667, 0.1581], ["Ga", 0.8333, 1.0, 0.1581], ["Ga", 0.6667, 0.1667, 0.1581], ["Ga", 0.8333, 0.5, 0.1581], ["Ga", 0.0, 0.8333, 0.1581], ["Ga", 1.0, 0.3333, 0.1581], ["N", 0.0, 0.5, 0.1711], ["N", 0.1667, 0.8333, 0.1711], ["N", 0.0, 0.0, 0.1711], ["N", 0.1667, 0.3333, 0.1711], ["N", 0.3333, 0.6667, 0.1711], ["N", 0.3333, 0.1667, 0.1711], ["N", 0.5, 0.5, 0.1711], ["N", 0.6667, 0.8333, 0.1711], ["N", 0.5, 0.0, 0.1711], ["N", 0.6667, 0.3333, 0.1711], ["N", 0.8333, 0.6667, 0.1711], ["N", 0.8333, 0.1667, 0.1711], ["Ga", 0.0, 0.5, 0.2108], ["Ga", 0.1667, 0.8333, 0.2108], ["Ga", 0.0, 0.0, 0.2108], ["Ga", 0.1667, 0.3333, 0.2108], ["Ga", 0.3333, 0.6667, 0.2108], ["Ga", 0.3333, 0.1667, 0.2108], ["Ga", 0.5, 0.5, 0.2108], ["Ga", 0.6667, 0.8333, 0.2108], ["Ga", 0.5, 0.0, 0.2108], ["Ga", 0.6667, 0.3333, 0.2108], ["Ga", 0.8333, 0.6667, 0.2108], ["Ga", 0.8333, 0.1667, 0.2108], ["N", 0.1667, 0.6667, 0.2237], ["N", 0.3333, 1.0, 0.2237], ["N", 0.1667, 0.1667, 0.2237], ["N", 0.3333, 0.5, 0.2237], ["N", 0.5, 0.8333, 0.2237], ["N", 0.5, 0.3333, 0.2237], ["N", 0.6667, 0.6667, 0.2237], ["N", 0.8333, 1.0, 0.2237], ["N", 0.6667, 0.1667, 0.2237], ["N", 0.8333, 0.5, 0.2237], ["N", 0.0, 0.8333, 0.2237], ["N", 1.0, 0.3333, 0.2237], ["H", 0.3333, 1.0, 0.2444], ["H", 0.1667, 0.1667, 0.2444], ["H", 0.3333, 0.5, 0.2444], ["H", 0.5, 0.8333, 0.2444], ["H", 0.6667, 0.6667, 0.2444], ["H", 0.6667, 0.1667, 0.2444], ["H", 0.8333, 0.5, 0.2444], ["H", 0.0, 0.8333, 0.2444], ["H", 1.0, 0.3333, 0.2444], ["O", 0.6981, 0.1571, 0.6584], ["N", 0.2529, 0.7058, 0.6924], ["O", 0.4387, 0.9887, 0.7236], ["O", 0.4746, 0.4752, 0.6073], ["O", 0.834, 0.6833, 0.9623], ["N", 0.5062, 0.9103, 0.7913], ["Sr", 0.0117, 0.6542, 0.7529], ["Nb", 0.492, 0.3348, 0.9408], ["N", 0.5078, 0.4585, 0.8027], ["Nb", 0.6652, 0.1698, 0.6229], ["O", 0.1996, 0.9157, 0.664], ["N", 0.5227, 0.9979, 0.9605], ["Nb", 0.8382, 0.3531, 0.9473], ["O", 0.3303, 0.0756, 0.8815], ["N", 0.5794, 0.314, 0.8514], ["N", 0.3366, 0.2021, 0.8283], ["O", 0.5551, 0.686, 0.8375], ["Nb", 0.4819, 0.8416, 0.9421], ["O", 0.4314, 0.7161, 0.7405], ["Nb", 0.7161, 0.3325, 0.8803], ["O", 0.0339, 0.9864, 0.6493], ["O", 0.462, 0.5098, 0.7499], ["O", 0.8064, 0.6451, 0.8218], ["Nb", 0.9617, 0.2082, 0.8305], ["O", 0.2256, 0.3332, 0.7705], ["Nb", 0.0654, 0.5774, 0.6778], ["O", 0.3582, 0.1769, 0.9618], ["O", 0.8678, 0.8868, 0.9136], ["O", 0.7176, 0.858, 0.6076], ["N", 0.4728, 0.1715, 0.7803], ["Nb", 0.4141, 0.8134, 0.7117], ["N", 0.0062, 0.5174, 0.9604], ["O", 0.4967, 0.4807, 0.9608], ["O", 0.9906, 0.9923, 0.9633], ["O", 0.1684, 0.8472, 0.9648], ["O", 0.7861, 0.0644, 0.8117], ["N", 0.7218, 0.8265, 0.7157], ["O", 0.3214, 0.3475, 0.6496], ["O", 0.8804, 0.0319, 0.7566], ["O", 0.5476, 0.8568, 0.6834], ["Sr", 0.7161, 0.1949, 0.707], ["Nb", 0.015, 0.8248, 0.6781], ["O", 0.4805, 0.6454, 0.6516], ["O", 0.1545, 0.5352, 0.7499], ["O", 0.9497, 0.1547, 0.8646], ["Sr", 0.1939, 0.0191, 0.9241], ["O", 0.8678, 0.4924, 0.8627], ["Nb", 0.6943, 0.9639, 0.7811], ["O", 0.8485, 0.6913, 0.6056], ["N", 0.6691, 0.3403, 0.9603], ["O", 0.6678, 0.1498, 0.876], ["O", 0.6222, 0.3097, 0.6064], ["O", 0.8885, 0.1209, 0.6981], ["Nb", 0.4756, 0.3321, 0.6341], ["Nb", 0.6276, 0.7211, 0.679], ["O", 0.5808, 0.8897, 0.9097], ["Nb", 0.3112, 0.4981, 0.6309], ["Nb", 0.8915, 0.9921, 0.7211], ["O", 0.311, 0.8052, 0.9203], ["Nb", 0.3015, 0.5309, 0.7645], ["O", 0.0278, 0.9427, 0.7076], ["O", 0.5702, 0.5754, 0.7011], ["O", 0.8553, 0.3336, 0.9106], ["N", 0.8113, 0.7727, 0.6622], ["O", 0.0432, 0.735, 0.917], ["O", 0.5217, 0.9986, 0.6068], ["Nb", 0.3506, 0.5424, 0.8414], ["O", 0.3436, 0.6557, 0.6068], ["Sr", 0.4208, 0.9068, 0.8749], ["O", 0.0093, 0.6627, 0.6526], ["Sr", 0.3755, 0.8268, 0.6432], ["O", 0.6624, 0.0735, 0.7536], ["N", 0.8318, 0.2027, 0.6079], ["O", 0.1994, 0.8783, 0.6081], ["O", 0.6236, 0.3678, 0.9084], ["O", 0.0381, 0.1044, 0.8081], ["Nb", 0.2064, 0.0223, 0.6293], ["O", 0.7385, 0.396, 0.8009], ["O", 0.3054, 0.8647, 0.8318], ["O", 0.3624, 0.2803, 0.913], ["O", 0.2602, 0.8525, 0.7693], ["O", 0.2988, 0.1741, 0.6036], ["Nb", 0.139, 0.7022, 0.9413], ["N", 0.3234, 0.611, 0.8006], ["Nb", 0.6474, 0.6473, 0.8101], ["Sr", 0.9757, 0.2402, 0.6537], ["O", 0.8507, 0.1999, 0.9618], ["O", 0.3261, 0.6768, 0.9626], ["O", 0.2958, 0.6374, 0.8612], ["O", 0.9211, 0.3509, 0.8268], ["O", 0.6103, 0.4179, 0.6569], ["Nb", 0.3955, 0.2507, 0.8656], ["O", 0.9355, 0.3989, 0.6877], ["O", 0.379, 0.4227, 0.8651], ["O", 0.1691, 0.5056, 0.6522], ["O", 0.4008, 0.1328, 0.6437], ["N", 0.6749, 0.7688, 0.7784], ["Nb", 0.5366, 0.3041, 0.8097], ["O", 0.0046, 0.6872, 0.7031], ["N", 0.1754, 0.354, 0.8275], ["O", 0.6629, 0.8295, 0.9619], ["N", 0.056, 0.6336, 0.8049], ["Nb", 0.2182, 0.2464, 0.8047], ["Nb", 0.6383, 0.6559, 0.742], ["Nb", 0.8316, 0.8382, 0.9482], ["O", 0.0193, 0.9851, 0.6029], ["Nb", 0.8582, 0.8401, 0.6241], ["O", 0.7668, 0.6047, 0.7467], ["Sr", 0.8083, 0.0842, 0.9039], ["Nb", 0.891, 0.5155, 0.8237], ["O", 0.1746, 0.3651, 0.6062], ["Nb", 0.2635, 0.7571, 0.803], ["Nb", 0.4603, 0.0116, 0.7654]]}, "structure_after_r2scan": {"lattice_angstrom": [[9.567, 5.524, 0.0], [-9.567, 5.524, 0.0], [0.0, 0.0, 49.292]], "sites_fractional": [["Ga", 0.9993, 0.4983, 0.5639], ["Ga", 0.1674, 0.8379, 0.5702], ["Ga", 0.0018, 0.0011, 0.5671], ["Ga", 0.1676, 0.3335, 0.5693], ["Ga", 0.3343, 0.6626, 0.5706], ["Ga", 0.3293, 0.1672, 0.5676], ["Ga", 0.4953, 0.4964, 0.5707], ["Ga", 0.6688, 0.8351, 0.5704], ["Ga", 0.4995, 0.9971, 0.5692], ["Ga", 0.6575, 0.3282, 0.5691], ["Ga", 0.8334, 0.668, 0.5685], ["Ga", 0.8339, 0.1694, 0.5712], ["N", 0.1671, 0.6688, 0.5576], ["N", 0.3343, 0.0002, 0.5562], ["N", 0.164, 0.1683, 0.5547], ["N", 0.3332, 0.4996, 0.5557], ["N", 0.5002, 0.8305, 0.557], ["N", 0.497, 0.3336, 0.5555], ["N", 0.6639, 0.665, 0.5571], ["N", 0.8332, 0.0025, 0.5565], ["N", 0.6651, 0.1659, 0.5561], ["N", 0.8296, 0.4969, 0.5573], ["N", 0.0013, 0.8313, 0.5552], ["N", 0.9999, 0.333, 0.5557], ["Ga", 0.1687, 0.6688, 0.5167], ["Ga", 0.334, 0.0004, 0.5167], ["Ga", 0.1664, 0.1674, 0.5159], ["Ga", 0.3337, 0.4998, 0.5168], ["Ga", 0.5005, 0.833, 0.5172], ["Ga", 0.4994, 0.3339, 0.5165], ["Ga", 0.6651, 0.6663, 0.5172], ["Ga", 0.8328, 0.0005, 0.517], ["Ga", 0.6665, 0.1663, 0.5169], ["Ga", 0.8313, 0.4993, 0.5163], ["Ga", 0.0007, 0.8333, 0.5162], ["Ga", 0.9999, 0.3312, 0.5161], ["N", 0.0, 0.5, 0.5035], ["N", 0.1667, 0.8333, 0.5035], ["N", 0.0, 0.0, 0.5035], ["N", 0.1667, 0.3333, 0.5035], ["N", 0.3333, 0.6667, 0.5035], ["N", 0.3333, 0.1667, 0.5035], ["N", 0.5, 0.5, 0.5035], ["N", 0.6667, 0.8333, 0.5035], ["N", 0.5, 0.0, 0.5035], ["N", 0.6667, 0.3333, 0.5035], ["N", 0.8333, 0.6667, 0.5035], ["N", 0.8333, 0.1667, 0.5035], ["Ga", 0.0, 0.5, 0.4638], ["Ga", 0.1667, 0.8333, 0.4638], ["Ga", 0.0, 0.0, 0.4638], ["Ga", 0.1667, 0.3333, 0.4638], ["Ga", 0.3333, 0.6667, 0.4638], ["Ga", 0.3333, 0.1667, 0.4638], ["Ga", 0.5, 0.5, 0.4638], ["Ga", 0.6667, 0.8333, 0.4638], ["Ga", 0.5, 0.0, 0.4638], ["Ga", 0.6667, 0.3333, 0.4638], ["Ga", 0.8333, 0.6667, 0.4638], ["Ga", 0.8333, 0.1667, 0.4638], ["N", 0.1667, 0.6667, 0.4508], ["N", 0.3333, 1.0, 0.4508], ["N", 0.1667, 0.1667, 0.4508], ["N", 0.3333, 0.5, 0.4508], ["N", 0.5, 0.8333, 0.4508], ["N", 0.5, 0.3333, 0.4508], ["N", 0.6667, 0.6667, 0.4508], ["N", 0.8333, 1.0, 0.4508], ["N", 0.6667, 0.1667, 0.4508], ["N", 0.8333, 0.5, 0.4508], ["N", 0.0, 0.8333, 0.4508], ["N", 1.0, 0.3333, 0.4508], ["Ga", 0.1667, 0.6667, 0.4111], ["Ga", 0.3333, 1.0, 0.4111], ["Ga", 0.1667, 0.1667, 0.4111], ["Ga", 0.3333, 0.5, 0.4111], ["Ga", 0.5, 0.8333, 0.4111], ["Ga", 0.5, 0.3333, 0.4111], ["Ga", 0.6667, 0.6667, 0.4111], ["Ga", 0.8333, 1.0, 0.4111], ["Ga", 0.6667, 0.1667, 0.4111], ["Ga", 0.8333, 0.5, 0.4111], ["Ga", 0.0, 0.8333, 0.4111], ["Ga", 1.0, 0.3333, 0.4111], ["N", 0.0, 0.5, 0.3982], ["N", 0.1667, 0.8333, 0.3982], ["N", 0.0, 0.0, 0.3982], ["N", 0.1667, 0.3333, 0.3982], ["N", 0.3333, 0.6667, 0.3982], ["N", 0.3333, 0.1667, 0.3982], ["N", 0.5, 0.5, 0.3982], ["N", 0.6667, 0.8333, 0.3982], ["N", 0.5, 0.0, 0.3982], ["N", 0.6667, 0.3333, 0.3982], ["N", 0.8333, 0.6667, 0.3982], ["N", 0.8333, 0.1667, 0.3982], ["Ga", 0.0, 0.5, 0.3585], ["Ga", 0.1667, 0.8333, 0.3585], ["Ga", 0.0, 0.0, 0.3585], ["Ga", 0.1667, 0.3333, 0.3585], ["Ga", 0.3333, 0.6667, 0.3585], ["Ga", 0.3333, 0.1667, 0.3585], ["Ga", 0.5, 0.5, 0.3585], ["Ga", 0.6667, 0.8333, 0.3585], ["Ga", 0.5, 0.0, 0.3585], ["Ga", 0.6667, 0.3333, 0.3585], ["Ga", 0.8333, 0.6667, 0.3585], ["Ga", 0.8333, 0.1667, 0.3585], ["N", 0.1667, 0.6667, 0.3455], ["N", 0.3333, 1.0, 0.3455], ["N", 0.1667, 0.1667, 0.3455], ["N", 0.3333, 0.5, 0.3455], ["N", 0.5, 0.8333, 0.3455], ["N", 0.5, 0.3333, 0.3455], ["N", 0.6667, 0.6667, 0.3455], ["N", 0.8333, 1.0, 0.3455], ["N", 0.6667, 0.1667, 0.3455], ["N", 0.8333, 0.5, 0.3455], ["N", 0.0, 0.8333, 0.3455], ["N", 1.0, 0.3333, 0.3455], ["H", 0.3333, 1.0, 0.3248], ["H", 0.1667, 0.1667, 0.3248], ["H", 0.3333, 0.5, 0.3248], ["H", 0.5, 0.8333, 0.3248], ["H", 0.6667, 0.6667, 0.3248], ["H", 0.6667, 0.1667, 0.3248], ["H", 0.8333, 0.5, 0.3248], ["H", 0.0, 0.8333, 0.3248], ["H", 1.0, 0.3333, 0.3248], ["Ga", 0.0042, 0.5056, 0.9987], ["Ga", 0.1694, 0.8364, 0.0014], ["Ga", 0.9997, 0.999, 0.0013], ["Ga", 0.1676, 0.3343, 0.006], ["Ga", 0.3332, 0.6686, 0.9997], ["Ga", 0.341, 0.1664, 0.9995], ["Ga", 0.502, 0.4979, 0.9984], ["Ga", 0.6622, 0.8315, 0.0012], ["Ga", 0.5027, 0.0022, 0.9976], ["Ga", 0.6669, 0.3338, 0.9985], ["Ga", 0.8345, 0.6646, 0.0001], ["Ga", 0.8309, 0.1662, 0.9992], ["N", 0.1678, 0.6679, 0.0135], ["N", 0.3369, 0.0009, 0.0132], ["N", 0.1699, 0.1666, 0.0122], ["N", 0.3363, 0.5011, 0.0124], ["N", 0.4992, 0.8331, 0.0135], ["N", 0.5018, 0.3345, 0.0132], ["N", 0.6659, 0.665, 0.0126], ["N", 0.8323, 0.0006, 0.0128], ["N", 0.6676, 0.1677, 0.013], ["N", 0.8355, 0.5006, 0.013], ["N", 0.0003, 0.8335, 0.0137], ["N", 0.0005, 0.3346, 0.0129], ["Ga", 0.1665, 0.6665, 0.0526], ["Ga", 0.3349, 0.0001, 0.0524], ["Ga", 0.1677, 0.1653, 0.053], ["Ga", 0.336, 0.5023, 0.0528], ["Ga", 0.4998, 0.8343, 0.0525], ["Ga", 0.5011, 0.3338, 0.0523], ["Ga", 0.6666, 0.6661, 0.0523], ["Ga", 0.8325, 0.0004, 0.0525], ["Ga", 0.6659, 0.1666, 0.052], ["Ga", 0.8331, 0.4997, 0.0522], ["Ga", 0.9997, 0.8323, 0.0529], ["Ga", 0.998, 0.3337, 0.0529], ["N", 0.0, 0.5, 0.0657], ["N", 0.1667, 0.8333, 0.0657], ["N", 0.0, 0.0, 0.0657], ["N", 0.1667, 0.3333, 0.0657], ["N", 0.3333, 0.6667, 0.0657], ["N", 0.3333, 0.1667, 0.0657], ["N", 0.5, 0.5, 0.0657], ["N", 0.6667, 0.8333, 0.0657], ["N", 0.5, 0.0, 0.0657], ["N", 0.6667, 0.3333, 0.0657], ["N", 0.8333, 0.6667, 0.0657], ["N", 0.8333, 0.1667, 0.0657], ["Ga", 0.0, 0.5, 0.1054], ["Ga", 0.1667, 0.8333, 0.1054], ["Ga", 0.0, 0.0, 0.1054], ["Ga", 0.1667, 0.3333, 0.1054], ["Ga", 0.3333, 0.6667, 0.1054], ["Ga", 0.3333, 0.1667, 0.1054], ["Ga", 0.5, 0.5, 0.1054], ["Ga", 0.6667, 0.8333, 0.1054], ["Ga", 0.5, 0.0, 0.1054], ["Ga", 0.6667, 0.3333, 0.1054], ["Ga", 0.8333, 0.6667, 0.1054], ["Ga", 0.8333, 0.1667, 0.1054], ["N", 0.1667, 0.6667, 0.1184], ["N", 0.3333, 1.0, 0.1184], ["N", 0.1667, 0.1667, 0.1184], ["N", 0.3333, 0.5, 0.1184], ["N", 0.5, 0.8333, 0.1184], ["N", 0.5, 0.3333, 0.1184], ["N", 0.6667, 0.6667, 0.1184], ["N", 0.8333, 1.0, 0.1184], ["N", 0.6667, 0.1667, 0.1184], ["N", 0.8333, 0.5, 0.1184], ["N", 0.0, 0.8333, 0.1184], ["N", 1.0, 0.3333, 0.1184], ["Ga", 0.1667, 0.6667, 0.1581], ["Ga", 0.3333, 1.0, 0.1581], ["Ga", 0.1667, 0.1667, 0.1581], ["Ga", 0.3333, 0.5, 0.1581], ["Ga", 0.5, 0.8333, 0.1581], ["Ga", 0.5, 0.3333, 0.1581], ["Ga", 0.6667, 0.6667, 0.1581], ["Ga", 0.8333, 1.0, 0.1581], ["Ga", 0.6667, 0.1667, 0.1581], ["Ga", 0.8333, 0.5, 0.1581], ["Ga", 0.0, 0.8333, 0.1581], ["Ga", 1.0, 0.3333, 0.1581], ["N", 0.0, 0.5, 0.1711], ["N", 0.1667, 0.8333, 0.1711], ["N", 0.0, 0.0, 0.1711], ["N", 0.1667, 0.3333, 0.1711], ["N", 0.3333, 0.6667, 0.1711], ["N", 0.3333, 0.1667, 0.1711], ["N", 0.5, 0.5, 0.1711], ["N", 0.6667, 0.8333, 0.1711], ["N", 0.5, 0.0, 0.1711], ["N", 0.6667, 0.3333, 0.1711], ["N", 0.8333, 0.6667, 0.1711], ["N", 0.8333, 0.1667, 0.1711], ["Ga", 0.0, 0.5, 0.2108], ["Ga", 0.1667, 0.8333, 0.2108], ["Ga", 0.0, 0.0, 0.2108], ["Ga", 0.1667, 0.3333, 0.2108], ["Ga", 0.3333, 0.6667, 0.2108], ["Ga", 0.3333, 0.1667, 0.2108], ["Ga", 0.5, 0.5, 0.2108], ["Ga", 0.6667, 0.8333, 0.2108], ["Ga", 0.5, 0.0, 0.2108], ["Ga", 0.6667, 0.3333, 0.2108], ["Ga", 0.8333, 0.6667, 0.2108], ["Ga", 0.8333, 0.1667, 0.2108], ["N", 0.1667, 0.6667, 0.2237], ["N", 0.3333, 1.0, 0.2237], ["N", 0.1667, 0.1667, 0.2237], ["N", 0.3333, 0.5, 0.2237], ["N", 0.5, 0.8333, 0.2237], ["N", 0.5, 0.3333, 0.2237], ["N", 0.6667, 0.6667, 0.2237], ["N", 0.8333, 1.0, 0.2237], ["N", 0.6667, 0.1667, 0.2237], ["N", 0.8333, 0.5, 0.2237], ["N", 0.0, 0.8333, 0.2237], ["N", 1.0, 0.3333, 0.2237], ["H", 0.3333, 1.0, 0.2444], ["H", 0.1667, 0.1667, 0.2444], ["H", 0.3333, 0.5, 0.2444], ["H", 0.5, 0.8333, 0.2444], ["H", 0.6667, 0.6667, 0.2444], ["H", 0.6667, 0.1667, 0.2444], ["H", 0.8333, 0.5, 0.2444], ["H", 0.0, 0.8333, 0.2444], ["H", 1.0, 0.3333, 0.2444], ["O", 0.6866, 0.1433, 0.6583], ["N", 0.2426, 0.6809, 0.6909], ["O", 0.3994, 0.9527, 0.7227], ["O", 0.4688, 0.4661, 0.6074], ["O", 0.8356, 0.6846, 0.9626], ["N", 0.4825, 0.8813, 0.7912], ["Sr", 0.9903, 0.6355, 0.7539], ["Nb", 0.4761, 0.3245, 0.9399], ["N", 0.4939, 0.4298, 0.7989], ["Nb", 0.6601, 0.1632, 0.6229], ["O", 0.1874, 0.8989, 0.6631], ["N", 0.5213, 0.99, 0.9606], ["Nb", 0.8348, 0.347, 0.9467], ["O", 0.3178, 0.0629, 0.8816], ["N", 0.568, 0.2886, 0.8473], ["N", 0.3197, 0.1665, 0.8236], ["O", 0.5315, 0.645, 0.837], ["Nb", 0.48, 0.8341, 0.9419], ["O", 0.4097, 0.6941, 0.741], ["Nb", 0.6918, 0.3105, 0.879], ["O", 0.0221, 0.97, 0.65], ["O", 0.429, 0.4784, 0.7463], ["O", 0.7841, 0.609, 0.8197], ["Nb", 0.9403, 0.1711, 0.8281], ["O", 0.1954, 0.3075, 0.7691], ["Nb", 0.0521, 0.5574, 0.6785], ["O", 0.3607, 0.1655, 0.9627], ["O", 0.8766, 0.8863, 0.9138], ["O", 0.7092, 0.8496, 0.6078], ["N", 0.4536, 0.1416, 0.7767], ["Nb", 0.4011, 0.7909, 0.711], ["N", 0.0058, 0.5117, 0.9602], ["O", 0.4919, 0.4735, 0.9613], ["O", 0.9832, 0.9882, 0.9638], ["O", 0.1642, 0.8395, 0.9641], ["O", 0.7662, 0.0324, 0.8091], ["N", 0.6942, 0.7968, 0.7161], ["O", 0.3107, 0.3357, 0.6495], ["O", 0.8626, 0.0051, 0.7555], ["O", 0.5381, 0.8437, 0.6831], ["Sr", 0.7027, 0.1751, 0.7071], ["Nb", 0.0005, 0.802, 0.6776], ["O", 0.4618, 0.6302, 0.6521], ["O", 0.1318, 0.5156, 0.7497], ["O", 0.9271, 0.1108, 0.8618], ["Sr", 0.1784, 0.0098, 0.9228], ["O", 0.8469, 0.4671, 0.8622], ["Nb", 0.6659, 0.9276, 0.7792], ["O", 0.8458, 0.6852, 0.6056], ["N", 0.6714, 0.3394, 0.9603], ["O", 0.6507, 0.1291, 0.8767], ["O", 0.6154, 0.3006, 0.6061], ["O", 0.8673, 0.0926, 0.6975], ["Nb", 0.464, 0.3197, 0.6339], ["Nb", 0.6141, 0.7015, 0.679], ["O", 0.5823, 0.8777, 0.9101], ["Nb", 0.2978, 0.4859, 0.6315], ["Nb", 0.8691, 0.9625, 0.7204], ["O", 0.3106, 0.7962, 0.9199], ["Nb", 0.277, 0.5046, 0.7632], ["O", 0.0067, 0.9131, 0.708], ["O", 0.5556, 0.5488, 0.699], ["O", 0.8367, 0.3228, 0.9098], ["N", 0.799, 0.7559, 0.6616], ["O", 0.0383, 0.7208, 0.9163], ["O", 0.5161, 0.9931, 0.6067], ["Nb", 0.3272, 0.5089, 0.8396], ["O", 0.3324, 0.6468, 0.6072], ["Sr", 0.4135, 0.8912, 0.8743], ["O", 0.9951, 0.6438, 0.653], ["Sr", 0.3681, 0.8197, 0.6436], ["O", 0.6284, 0.0245, 0.7499], ["N", 0.8276, 0.1956, 0.6084], ["O", 0.1916, 0.8684, 0.6078], ["O", 0.5912, 0.3423, 0.9066], ["O", 0.0177, 0.0663, 0.8053], ["Nb", 0.1963, 0.0097, 0.6297], ["O", 0.7262, 0.3641, 0.7968], ["O", 0.2845, 0.8311, 0.833], ["O", 0.3281, 0.2701, 0.9183], ["O", 0.2317, 0.825, 0.7709], ["O", 0.2949, 0.1635, 0.6037], ["Nb", 0.1373, 0.6945, 0.9405], ["N", 0.3003, 0.5797, 0.8004], ["Nb", 0.6267, 0.6145, 0.8088], ["Sr", 0.9644, 0.2201, 0.6547], ["O", 0.849, 0.1963, 0.9621], ["O", 0.3284, 0.6708, 0.9629], ["O", 0.274, 0.5982, 0.861], ["O", 0.8971, 0.3145, 0.8272], ["O", 0.6024, 0.3987, 0.6562], ["Nb", 0.378, 0.2212, 0.8596], ["O", 0.9274, 0.3774, 0.6886], ["O", 0.3565, 0.3825, 0.8631], ["O", 0.1495, 0.4816, 0.6515], ["O", 0.3885, 0.1204, 0.6444], ["N", 0.6469, 0.7358, 0.777], ["Nb", 0.528, 0.2783, 0.8052], ["O", 0.9934, 0.6672, 0.7033], ["N", 0.1542, 0.3145, 0.8258], ["O", 0.658, 0.8223, 0.9625], ["N", 0.0351, 0.6011, 0.8056], ["Nb", 0.1948, 0.2108, 0.8016], ["Nb", 0.6107, 0.6224, 0.7411], ["Nb", 0.8276, 0.8349, 0.9478], ["O", 0.0133, 0.9813, 0.6037], ["Nb", 0.8499, 0.8312, 0.6243], ["O", 0.7387, 0.5708, 0.7461], ["Sr", 0.8055, 0.0777, 0.9023], ["Nb", 0.8695, 0.4785, 0.8227], ["O", 0.1676, 0.3537, 0.6056], ["Nb", 0.2423, 0.727, 0.8037], ["Nb", 0.4305, 0.9739, 0.7639]]}, "definitions": "The barrier for holes is the channel's valence edge less the insulator's, and that for electrons is the insulator's conduction edge less the channel's. By our own rule, the glass's valence edge passes over one filled level for every 20 anions, which in oxides usually puts it 0.2 to 0.7 eV under the highest, and with nitrogen can put it further. Its conduction edge passes over up to as many empty levels that are spread over fewer than ten atoms.", "run_times": ["r²SCAN and HSE06 on the channel's crystal (4 atoms): 11 s on 16 vCPUs (Intel Xeon).", "melt, quench and vibrations of the glass with PET-MAD, 6 runs (105 atoms): 2,121 to 2,283 s each on 4 vCPUs (AMD EPYC).", "r²SCAN relaxation of the glass in the DFT code, 6 runs (105 atoms): 254 to 890 s each on 16 vCPUs (AMD EPYC).", "levels of the glass in the DFT code, once with HSE06 and twice with dielectric-dependent PBE0, 6 runs (105 atoms): 265 to 1,353 s each on 16 vCPUs (AMD EPYC, Intel Xeon).", "melt and quench of the insulator on the channel with PET-MAD, 10 runs (281 atoms): 829 to 3,522 s each on 16 vCPUs (AMD EPYC, Intel Xeon).", "r²SCAN relaxation of the stack in the DFT code, 10 runs (371 atoms): 486 to 1,485 s each on 16 vCPUs (AMD EPYC, Intel Xeon)."]}